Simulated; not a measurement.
{"formula": "HoCu4Ag", "space_group": "F-43m", "property": "surface energy and work function", "of": {"face": "(1 0 0)", "terminations": ["half a plane of Cu, with Ag at 0.89 Å beneath it as cut", "half a plane of Cu, with Ho at 0.88 Å beneath it as cut"]}, "method": {"name": "r²SCAN on a slab", "program": "our DFT code", "known_error": "In our r²SCAN tests, work functions were 0.2 eV too low on average and up to 0.7 (37 faces of 16 crystals), and five elements' mean surface energies within 21% of measurement; compounds' are untested."}, "notes": ["The surface stress is rough: in our test on one face of a metal, it went from 0.8 to 1.9 N/m with the mesh and the thickness.", "The cut leaves half of one plane on each side, and a face that ends in a whole plane can have very different values.", "The cut breaks 20.1 Cu–Ag (2.92 Å), 20.1 Ho–Cu (2.93 Å), 16.1 Cu–Cu (2.47 to 2.51 Å) and 8.0 Ho–Ag (3.05 Å) bonds per nm², for the two new faces together.", "The slab's two sides differ, so its energy and stress are their means, and any pair of numbers is in the order of the terminations.", "The slab is bare and stoichiometric. A learned potential (PET-OMat) chose its cut and starting positions, from which r²SCAN relaxed it, with its middle held. A reconstruction may have been missed, and no other thickness was tried.", "The remaining notes are on the crystal's structure and ground state.", "Ho is calculated as trivalent, with its 4f electrons held in the core, so their moment and levels are left out. Its PAW file is pslibrary's, regenerated with an added f projector that was set by agreement with VASP."], "values": {"mean_surface_energy_J_per_m2": 1.57, "work_function_eV": [4.16, 3.7], "mean_tensile_surface_stress_averaged_over_directions_N_per_m": 1.1, "outer_atoms_move_out_from_slab_middle_A": [{"Cu": -0.17}, {"Cu": -0.14}]}, "structure": {"cell": {"a": 7.054}, "sites": [["Ho", "4a", 0, 0, 0], ["Cu", "16e", 0.624, 0.624, 0.624], ["Ag", "4c", 0.25, 0.25, 0.25]], "relaxed_in": "r²SCAN", "starting_structure": "a calculated one from the Materials Project", "slab": {"atoms": 48, "thickness_A": 14.1, "surface_cell": {"a": 4.99, "b": 9.98, "gamma": 90.0}}}, "ground_state": {"method": "r²SCAN", "program": "our DFT code", "energy_above_hull_meV_per_atom": 0, "magnetic_order_without_4f_moments": "none"}, "notes_on_the_results": {"notes": ["Another cut of this face gives 1.54 J/m², as the mean of its two sides.", "Another cut of this face gives 1.53 J/m²."]}, "run_times": {"this_property": ["The learned potential PET-OMat, first guess at the structure, which DFT may not use (6 atoms): 10 s on 4 vCPUs (AMD EPYC).", "The learned potential PET-OMat, screening and relaxations of candidate slabs, 3 runs (at most 112 atoms): from 39 s (1 face) to 98 s (7 faces) on 16 vCPUs (Intel Xeon), summing to 3.1 min.", "Our DFT code, r²SCAN relaxation in a fixed cell, 7 runs (cell with vacuum, 4 steps): from 23 s (24 atoms, 64 k-points) to 1.9 min (48 atoms, 32 k-points) on 16 vCPUs, summing to 6.4 min.", "Our DFT code, r²SCAN single point, 9 runs: from 29 s (24 atoms, 121 k-points, cell with vacuum) to 2.8 min (48 atoms, 66 k-points, cell with vacuum) on 16 vCPUs, summing to 13 min.", "Our DFT code, r²SCAN single point, 3 runs (6 atoms): from 71 s (1,936 k-points) to 2.6 min (2,288 k-points) on 4 vCPUs (AMD EPYC), summing to 5.2 min.", "Together these used 6.4 vCPU-hours.", "These runs were for 7 cuts of its faces together."]}}